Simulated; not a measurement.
{"formula": "Mg14ZnAlO16", "space_group": "Pmmm", "property": "orbital make-up of the electronic states", "method": {"name": "r²SCAN, with Löwdin's projections of the states", "program": "our DFT code", "known_error": "In our tests on 61 crystals, our DFT code and VASP agreed within 0.05 eV on a centre and 1 point on a share nine times in ten, but another choice of orbitals often changes a share by 10 to 60% of itself, and typically moves a centre by 0.1 eV, or by 0.3 for an early metal's d and 0.7 for a metal's p."}, "notes": ["Our DFT code projects the states on free atoms' orbitals, made orthogonal by Löwdin's method, and our own script averages over energy, so counts and shares are approximate.", "A shell's centre is the mean energy of the middle 80% of its filled states, over all its element's atoms, and its marks are the means around their 10% and 90% points. Its count includes its share of the bonds, so a formally empty shell has one too.", "In our tests against measurement (in arXiv:1505.05245 and arXiv:2007.11150), r²SCAN put the d states of Zn and Cd 1.6 to 3.2 eV too high.", "Energies are from the Fermi level, and states are counted down to −12 eV, or −17 for Zn 3d. A shell may have gaps between its marks, so its centre is a mean and needn't be a level. Weight in a distant band can pull a mark far out, and the centre too.", "Densities of states are of both spins, and are converged to about 5%, except beside narrow peaks and in dips. Those at the Fermi level are averaged over about 0.1 eV, so beside a steep edge they take in its tail."], "caution": "Some of these results are doubtful; see the notes after them.", "values": {"filled_shells": {"Zn 3d": {"electrons_per_atom": 10.0, "centre_eV": -9.21, "lower_mark_eV": -10.0, "upper_mark_eV": -7.5}, "Al 3p": {"electrons_per_atom": 0.7, "centre_eV": -9.35, "lower_mark_eV": -10.3, "upper_mark_eV": -7.4}, "O 2p": {"electrons_per_atom": 5.5, "centre_eV": -7.53, "lower_mark_eV": -9.7, "upper_mark_eV": -6.2}}, "states_at_the_fermi_level_per_eV_per_atom": 0.019, "mean_states_per_eV_per_atom_in_ranges_from_the_fermi_level": {"−1.5 to 0 eV": 0.021, "−0.3 to 0 eV": 0.021, "0 to 0.3 eV": 0.018, "0 to 1.5 eV": 0.035}, "shares_at_the_fermi_level_percent": {"O 2p": 23, "Al 3p": 1, "the rest": 75}, "states_at_the_fermi_level_per_eV_per_atom_of_its_element": {"Zn 3d": 0.002, "Al 3p": 0.006, "O 2p": 0.009}}, "structure": {"cell": {"a": 4.202, "b": 8.471, "c": 8.507}, "sites": [["Mg", "1a", 0, 0, 0], ["Mg", "1c", 0, 0, 0.5], ["Mg", "2o", 0.5, 0.2493, 0], ["Mg", "2p", 0.5, 0.2496, 0.5], ["Mg", "2s", 0.5, 0, 0.2488], ["Mg", "2t", 0.5, 0.5, 0.2483], ["Mg", "4u", 0, 0.25, 0.2472], ["Zn", "1e", 0, 0.5, 0], ["Al", "1g", 0, 0.5, 0.5], ["O", "1b", 0.5, 0, 0], ["O", "1d", 0.5, 0, 0.5], ["O", "1f", 0.5, 0.5, 0], ["O", "1h", 0.5, 0.5, 0.5], ["O", "2m", 0, 0.2344, 0], ["O", "2n", 0, 0.2628, 0.5], ["O", "2q", 0, 0, 0.257], ["O", "2r", 0, 0.5, 0.2854], ["O", "4v", 0.5, 0.2508, 0.2515]], "relaxed_in": "r²SCAN", "starting_structure": "a calculated one from the Alexandria database"}, "ground_state": {"method": "r²SCAN", "program": "our DFT code", "energy_above_hull_meV_per_atom": 110, "magnetic_order": "none"}, "notes_on_the_results": {"notes": ["What a shell has below the lowest energy that is counted, as in the 2s bands of N, O and F, is left out, so its count can be short. That limit may run through a band here, so the marks and centres of Al 3p may depend on it.", "Within 1.5 eV of the Fermi level the density of states, per eV and atom and averaged over about 0.1 eV, is highest (0.07) at +1.10 eV. Unaveraged, it is under 0.002, as in a gap or a very light band, from about −5.12 to −1.27 eV.", "The rest of the states lies in shells that aren't named, such as most elements' outer s, or in no orbital, as between the atoms. At the Fermi level it is so large that the named shells are a poor description. Most metals' empty p shells aren't projected on, so their neighbours' counts and shares take in part of that weight.", "The remaining notes are on the crystal's structure and ground state.", "Learned potentials relaxed some other structures of this formula and put them higher, and DFT didn't calculate them, so one may still be lower.", "The ground state's Fermi level lies about 1.3 eV above a gap of about 3.8 eV, with 1 electron between them for every 32 atoms."]}, "run_times": {"this_property": ["Our DFT code, r²SCAN single point with density of states (32 atoms, 180 k-points, 1,024-point k-mesh for the density of states): 64 s on 16 vCPUs (Intel Xeon)."]}}